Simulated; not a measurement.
{"formula": "Sc3RhIr2", "space_group": "P4/mmm", "property": "orbital make-up of the electronic states", "method": {"name": "r²SCAN, with Löwdin's projections of the states", "program": "our DFT code", "known_error": "In our tests on 61 crystals, our DFT code and VASP agreed within 0.05 eV on a centre and 1 point on a share nine times in ten, but another choice of orbitals often changes a share by 10 to 60% of itself, and typically moves a centre by 0.1 eV, or by 0.3 for an early metal's d and 0.7 for a metal's p."}, "notes": ["Our DFT code projects the states on free atoms' orbitals, made orthogonal by Löwdin's method, and our own script averages over energy, so counts and shares are approximate.", "A shell's centre is the mean energy of the middle 80% of its filled states, over all its element's atoms, and its marks are the means around their 10% and 90% points. Its count includes its share of the bonds, so a formally empty shell has one too.", "Energies are from the Fermi level, and states are counted down to −12 eV, or −17 for Sc 3d. A shell may have gaps between its marks, so its centre is a mean and needn't be a level. Weight in a distant band can pull a mark far out, and the centre too.", "Densities of states are of both spins, and are converged to about 5%, except beside narrow peaks and in dips. Those at the Fermi level are averaged over about 0.1 eV, so beside a steep edge they take in its tail.", "The rest of the states lies in shells that aren't named, such as most elements' outer s, or in no orbital, as between the atoms. Most metals' empty p shells aren't projected on, so their neighbours' counts and shares take in part of that weight.", "The d shell of Sc is wide enough to take in part of the neighbours' states, so its weight in the filled states and at the Fermi level can be too high.", "These states are calculated without spin–orbit coupling, which would split Ir 5d."], "caution": "The crystal's structure or ground state is in some doubt; see the notes after the results.", "structure": {"cell": {"a": 3.21, "c": 9.637}, "sites": [["Sc", "1a", 0, 0, 0], ["Sc", "2g", 0, 0, 0.3342], ["Rh", "1d", 0.5, 0.5, 0.5], ["Ir", "2h", 0.5, 0.5, 0.1679]], "relaxed_in": "r²SCAN", "starting_structure": "a calculated one from the Alexandria database"}, "values": {"filled_shells": {"Sc 3d": {"electrons_per_atom": 1.8, "centre_eV": -3.01, "lower_mark_eV": -4.8, "upper_mark_eV": -1.0}, "Rh 4d": {"electrons_per_atom": 8.4, "centre_eV": -2.96, "lower_mark_eV": -4.2, "upper_mark_eV": -1.8}, "Ir 5d": {"electrons_per_atom": 8.1, "centre_eV": -3.23, "lower_mark_eV": -4.6, "upper_mark_eV": -1.9}}, "states_at_the_fermi_level_per_eV_per_atom": 0.22, "mean_states_per_eV_per_atom_in_ranges_from_the_fermi_level": {"−1.5 to 0 eV": 0.32, "−0.3 to 0 eV": 0.15, "0 to 0.3 eV": 0.33, "0 to 1.5 eV": 0.71}, "shares_at_the_fermi_level_percent": {"Ir 5d": 34, "Sc 3d": 28, "Rh 4d": 15, "the rest": 22}, "states_at_the_fermi_level_per_eV_per_atom_of_its_element": {"Sc 3d": 0.12, "Rh 4d": 0.21, "Ir 5d": 0.23}}, "ground_state": {"method": "r²SCAN", "program": "our DFT code", "energy_above_hull_meV_per_atom": 7, "magnetic_order": "none"}, "notes_on_the_results": {"notes": ["Within 1.5 eV of the Fermi level the density of states, per eV and atom and averaged over about 0.1 eV, is highest (1.06) at the upper end of that range. Within 1.5 eV of the Fermi level it is lowest (0.15) at −0.25 eV.", "The remaining notes are on the crystal's structure and ground state.", "Another structure of this formula, one from Alexandria in space group P-3m1, lies 5 meV per atom below the crystal."]}, "run_times": {"this_property": ["Our DFT code, r²SCAN single point with density of states (6 atoms, 484 k-points, 2,800-point k-mesh for the density of states): 27 s on 4 vCPUs (Intel Xeon)."]}}